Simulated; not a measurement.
{"formula": "Sc3Co2Pt", "space_group": "P4/mmm", "property": "optical response and colour of a metal", "method": {"name": "r²SCAN", "program": "dft", "known_error": "In our tests on 21 metals, its reflectance near 633 nm missed the measured one by 4 percentage points in the median, but by 19 to 28 in copper, TiN and AuAl₂, and in an earlier test by 38 in VN."}, "notes": ["The spectrum is that of independent particles, without local fields or spin–orbit coupling. The free electrons' damping isn't calculated, but taken as 0.1 eV. The transitions between bands are smeared by 0.1 eV, and their lifetimes, which would smooth peaks and dips, are left out.", "A reflectance is a flat surface's at normal incidence, and the colour is that of its mirror reflection in daylight. They and ε are means over polarisations. The film is free-standing and has that mean ε, and the sunlight is AM1.5G. The sphere is far smaller than the wavelength, and a value for a range is a mean over photon energy. The dip is the lowest clear local minimum from 390 to 750 nm, and its place is only rough.", "These are the figures of the magnetic order that is given, and can change much with that order. The plasma energy and colour can be far off if the moments are false.", "The lowest plasmon is taken as the first energy at which ε₁ rises through zero with an ε₂ under 2, or under 5 if that zero is sharp. The strongest peak of energy loss can lie far higher. Over 8 eV ε₁ often grazes zero, so the plasmon can be many eV wide, and another zero could have counted. Its energy hasn't been tested against measurement.", "The remaining notes are on the crystal's structure and ground state.", "r²SCAN puts the magnetic metals Cr, Fe and Co too low in energy beside many of their compounds, so one that has been made can seem unstable, most of all where that element is among its competing phases.", "r²SCAN can give a metal moments that are too large, or that the real one lacks, and can choose the wrong order."], "values": {"unscreened_plasma_energy_of_free_electrons_eV": 5.07, "least_unscreened_plasma_energy_over_polarisations_eV": 4.55, "polarisation_of_plasmon_and_onset": "across c", "lowest_plasmon_eV": 13.03, "interband_onset_eV": null, "reflectance_percent": {"450 nm": 48, "550 nm": 45, "633 nm": 44, "650 nm": 44}, "permittivity_at_633_nm": {"ε1": 3.9, "ε2": 16}, "dip_in_reflectance": {"wavelength_nm": 670, "reflectance_percent": 44}, "interband_ε2": {"0.5 eV": 16, "0.75 eV": 18, "1 eV": 19, "1.25 eV": 18, "1.5 eV": 15, "2 eV": 15, "3 eV": 15, "5 eV": 10}, "colour_CIELAB": {"L*": 73, "a*": 1, "b*": -2, "C*": 3}, "sunlight_absorbed_by_an_opaque_piece_percent": 47, "daylight_through_a_10_nm_film_percent": 30, "width_of_hyperbolic_range_eV": 0.0, "absorption_of_a_small_sphere_in_water_um2_per_um3": {"400 to 700 nm": 14, "700 to 1350 nm": 7.9}, "mean_interband_ε2_from_800_to_2500_nm": 18}, "structure": {"cell": {"a": 3.201, "c": 9.543}, "sites": [["Sc", "1a", 0, 0, 0], ["Sc", "2g", 0, 0, 0.3236], ["Co", "2h", 0.5, 0.5, 0.1668], ["Pt", "1d", 0.5, 0.5, 0.5]], "relaxed_in": "r²SCAN", "starting_structure": "a calculated one from the Alexandria database"}, "ground_state": {"method": "r²SCAN", "program": "dft", "energy_above_hull_meV_per_atom": 13, "magnetic_order": "ferromagnetic"}, "notes_on_the_results": {"notes": ["The free electrons' plasma energy is 5.07 eV (5.3 across c and 4.6 along c). The plasmon is given for light polarised across c, where the crystal conducts best. That polarisation's ε₁ first rises through zero at 1.75 eV, but with an ε₂ of 11 that is too damped to count as a plasmon. The lowest zero that is sharp, or has little loss, is the plasmon at 13.03 eV.", "Up to 8 eV, the mean ε₂ of the transitions between bands has a local peak of 13 at 4.6 eV. For light polarised across c, the ε₂ of the transitions between bands is already over 1 at 0.3 eV, the lowest energy that is looked at, so no onset is given. A clear window, in which it stays under 1 just above the plasmon, is looked for only where the plasmon lies under 5 eV.", "At 633 nm, by axis, ε is 3.9 + 11i across c and 3.9 + 24i along c. Depending on the polarisation, it reflects 40% across c and 54% along c, a contrast of 15 points by the unrounded values.", "The absorption of a small sphere of it in water has no strong, clear peak between 0.5 and 5 eV, but rises to 53 μm² per μm³ by 5 eV. The sphere's plasmon needs ε₁ near −3.5 and a small ε₂.", "From 0.96 eV to 1.75 eV, ε₁ is negative for one polarisation and positive for another, and that is the widest of several such stretches. But to count as hyperbolic it has to be larger in size than ε₂ in both, and no such range is 0.05 eV wide. Within that stretch it comes nearest at 1.44 eV, where ε is −5.9 + 15i across c and 7.0 + 18i along c."]}, "run_times": {"this_property": ["r²SCAN single point with independent-particle optics (6 atoms, 968 k-points, 484-point k-mesh for the optics, 106 bands, k·p interpolation between the k-points, spin-polarised): 1.8 min on 4 vCPUs (AMD EPYC)."]}}